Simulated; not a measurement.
{"formula": "CdGeAs2", "space_group": "I-42d", "property": "the elastic constants, and the bulk, shear and Young's moduli", "method": {"name": "small strains, starting from the crystal as relaxed in r²SCAN+D4", "program": "our DFT code", "run_in": "r²SCAN+D4", "as_run": ["Our DFT code strained the relaxed crystal, in r²SCAN+D4."], "in_general": "The cell is strained slightly along each independent direction, its atoms are relaxed, and the elastic constants are read from the stresses, in the ground state's own method and magnetic order. The moduli are Hill's means for a dense polycrystal at 0 K. They say how a perfect crystal gives at first, and nothing of when it yields or breaks. Our DFT code, VASP or ABINIT gives the forces and stresses, and our own scripts fit the constants to them. Outside our DFT code they also relax the atoms, and they correct VASP's stress for its cutoff."}, "notes": ["Our DFT code strained the relaxed crystal, in r²SCAN+D4."], "structure": {"cell": {"a": 5.959, "c": 11.252}, "sites": [["Cd", "4a", 0, 0, 0], ["Ge", "4b", 0, 0, 0.5], ["As", "8d", 0.2786, 0.25, 0.125]], "relaxed_in": "r²SCAN+D4", "starting_structure": "a calculated one from the Materials Project"}, "values": {"bulk_modulus_in_GPa": 63, "shear_modulus_in_GPa": 31, "Young's_modulus_in_GPa": 81}, "notes_on_the_results": {"notes": ["Elastic constants in GPa (atoms relaxed under strains of about 1%, x along a and y in the plane of a and b): C₁₁ = 94.6, C₁₂ = 48.4, C₁₃ = 50.7, C₃₃ = 83.1, C₄₄ = 42.9, C₆₆ = 40.3.", "A polycrystal, by Hill's mean: bulk modulus 63.4 GPa, shear modulus 31.3 GPa, Young's modulus 80.6 GPa, Poisson's ratio 0.29.", "A scan of these strained cells with the program dftd4 found no sharp step in D4."]}, "run_times": {"this_calculation": ["Our DFT code, r²SCAN+D4 relaxation in a fixed cell for the elastic constants, 5 runs (8 atoms, 12×12×12 k-mesh): from 33 s (2 steps) to 3.1 min (4 steps) on 16 vCPUs, summing to 10 min.", "dftd4, D4 dispersion coefficients under strain (8 atoms): 1 s on 4 vCPUs (AMD EPYC).", "Together these used 2.7 vCPU-hours."]}}